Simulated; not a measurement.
{"material": "amorphous SiO₂/largely crystalline HfO₂ with an oxide layer of 75% Zr and 25% Lu", "family": "dipole layers between amorphous silica and largely crystalline hafnia", "design": {"dopant": "Zr", "codopant": "Lu", "share": 25}, "added_cations_1e14_per_cm2": {"Lu": 1.81, "Zr": 5.44}, "method": "Learned potentials made this structure. NEP89 quenched the two films, and PET-MAD relaxed them, and then, with every mass set to 25 u, melted the middle of the stack at 5000 K, held it at 3200 K for 4.5 ps, cooled it to 1400 K in 9 ps and then to 100 K, and relaxed it. r²SCAN at 500 eV (PAW, Γ point, dipole correction) then relaxed it for up to 12 steps, towards 0.12 eV/Å. Atoms tagged 0 stayed where the potentials put them, and those tagged 2 moved as one body. The undoped stacks' and crystalline oxides' values were calculated beforehand in the DFT code, with the same PAW files. A threshold shift is the vacuum step of a blank, which is the same stack with a layer of HfO₂, less this stack's.", "check_against_measurements": "This method missed its check: for six elements, differences between mean shifts were 0.32 V off, where 0.25 was allowed and predicting no change gives 0.44. That supports a large change's direction, and not its size. The other quantities are unchecked. No measured shift was compared for Lu. No measured shift was compared for Zr.", "limits": "There is no silicon channel, gate metal or fixed charge, and the layer was put at the interface by hand. The potentials have no explicit long-range electrostatics. PET-MAD's energies favour large dipoles more than r²SCAN's do, so it probably exaggerates differences between layers. The slab's free faces can set its gap. The melt's height is fixed by an assumed volume for each oxide, which the added thickness mostly repeats.", "note": "This is one small glass. Its step scatters from glass to glass by 0.6 to 1.2 V, depending on the layer, so only the mean of many is a prediction. A state's shares are as the DFT code divides it among the atoms, and another division would give other shares.", "zero_of_the_shifts": "The blank only adds HfO₂ to HfO₂, which should shift nothing, yet its vacuum step lies 0.26 ± 0.05 V from that of the stack with no layer, for an unknown cause. So the zero of these shifts is unsure by about that much, and those from the blank were mostly more negative than the measured ones. This layer's mean shift is negative from the blank and positive from the stack with no layer, so the calculation doesn't show which way it moves a threshold.", "threshold_shift_of_all_cells_V": {"mean": -0.093, "standard_error": 0.061, "cells": 127, "mean_from_the_stack_with_no_layer": 0.165}, "r2SCAN": {"vacuum_step_hafnia_less_silica_eV": -0.119, "slab_gap_eV": 3.541, "highest_filled_state_shares": {"O": 0.95, "Si": 0.0, "Hf": 0.05, "Zr": 0.0, "Lu": 0.0}, "lowest_empty_state_shares": {"O": 0.32, "Si": 0.01, "Hf": 0.13, "Zr": 0.53, "Lu": 0.01}, "threshold_shift_V": -1.805, "largest_force_left_eV_per_angstrom": 0.108, "dopants": {"Lu": {"effective_coordination_number": 5.65, "oxygen_bond_angstrom": 2.201, "share_of_its_oxygens_on_Si": 0.5, "share_of_its_oxygens_on_Hf": 0.58}, "Zr": {"effective_coordination_number": 5.57, "oxygen_bond_angstrom": 2.105, "share_of_its_oxygens_on_Si": 0.33, "share_of_its_oxygens_on_Hf": 0.59}}, "Si_O_Si_bridges": 41, "oxygens_on_one_Si": 13, "O_O_bonds": 0}, "structure_from_the_learned_potentials": {"cell_angstrom": [10.5, 10.5, 29.0], "elements": "O O O O O Si O Si O O O O Si O Si O Si O Si O O O O Si O Si Si Si O Si O O O Si O Si Si O Si Si O O Si O O Si O Si O O O O O O O Si Si O O O O Si O O O O O O Si O O Si O O O O Hf O Hf Hf Hf Hf O O O O O O O Hf O O O O O O Hf O Hf Hf O O O O O O Hf O O O O Hf O Hf O O O Hf O Hf O O O O Hf O O O O O Hf Hf Hf O O Hf Hf O O Hf O Hf Hf Hf O Zr O O Zr O Lu O O O Lu Zr Zr O Zr O O O O O Zr O O", "tags": "11101000101010011001111111101001000111111101001000110011101000000100001011211122222121222121112122121111212211212121222222112212221211111211211211111111111111111111111", "positions_angstrom": [[4.435, 1.46, 10.566], [2.302, 7.906, 9.95], [5.839, 5.786, 11.61], [7.817, 4.798, 7.934], [9.901, 2.078, 14.044], [1.522, 1.25, 6.183], [5.402, 3.393, 7.677], [4.64, 0.647, 6.314], [1.253, 1.428, 15.7], [2.52, 8.545, 5.363], [4.273, 4.642, 9.714], [1.077, 5.396, 6.664], [4.464, 0.344, 9.365], [9.558, 6.74, 7.895], [8.636, 4.002, 6.778], [9.404, 1.072, 9.267], [2.262, 7.489, 11.526], [3.071, 0.876, 6.069], [10.462, 2.067, 8.537], [8.724, 6.664, 14.717], [0.81, 7.18, 12.191], [7.55, 6.745, 9.667], [5.135, 4.475, 14.37], [10.174, 3.782, 10.803], [9.08, 2.558, 11.452], [6.323, 9.816, 11.251], [4.141, 1.053, 12.152], [1.106, 8.886, 6.08], [8.23, 6.387, 12.24], [4.436, 5.568, 5.682], [0.708, 10.421, 5.62], [0.582, 2.938, 9.778], [4.964, 9.688, 5.681], [10.241, 6.297, 6.476], [1.336, 2.779, 5.578], [3.025, 8.587, 14.133], [4.326, 5.14, 11.237], [5.381, 10.445, 12.436], [4.014, 3.497, 13.737], [9.081, 0.858, 10.849], [10.132, 0.148, 11.762], [9.413, 4.945, 9.978], [2.011, 4.146, 6.21], [7.592, 0.263, 10.945], [1.316, 8.785, 7.707], [4.153, 4.334, 8.162], [2.683, 3.523, 14.602], [5.995, 3.208, 6.153], [0.04, 7.7, 5.698], [4.352, 5.691, 7.303], [6.722, 8.323, 11.659], [5.446, 9.672, 9.911], [7.597, 3.036, 6.047], [9.241, 5.176, 5.808], [2.979, 10.252, 9.192], [8.681, 2.677, 13.208], [7.093, 6.834, 11.204], [9.753, 3.099, 7.519], [1.638, 9.352, 14.575], [5.626, 4.54, 5.288], [3.855, 8.33, 7.602], [4.02, 8.399, 5.972], [4.667, 7.1, 5.236], [5.421, 1.825, 5.549], [1.115, 1.322, 7.728], [4.628, 1.977, 13.467], [2.792, 3.655, 7.563], [5.012, 0.698, 7.899], [2.661, 8.774, 8.624], [3.067, 4.83, 5.168], [3.957, 3.886, 12.156], [8.626, 5.834, 8.864], [5.701, 10.206, 18.159], [4.286, 2.678, 19.158], [2.392, 2.031, 23.831], [5.184, 4.733, 17.724], [4.206, 0.753, 19.286], [5.936, 0.626, 20.307], [7.642, 8.428, 23.404], [2.391, 5.842, 22.308], [0.642, 8.429, 23.406], [0.642, 3.178, 23.406], [7.642, 6.955, 22.016], [9.869, 3.082, 19.818], [0.641, 9.68, 21.821], [0.299, 0.554, 17.807], [0.643, 1.707, 22.016], [5.893, 7.283, 23.83], [0.642, 4.43, 21.823], [1.501, 6.824, 16.412], [9.39, 9.722, 23.777], [2.639, 5.17, 16.842], [0.246, 5.727, 17.758], [8.578, 4.25, 13.456], [9.391, 2.031, 23.83], [3.317, 0.132, 17.512], [4.143, 8.428, 23.407], [7.641, 1.706, 22.016], [6.48, 3.196, 17.074], [5.891, 5.842, 22.308], [9.944, 3.4, 16.481], [2.448, 5.446, 20.022], [5.951, 5.479, 20.122], [8.206, 7.14, 17.181], [2.392, 7.282, 23.832], [8.451, 10.247, 17.512], [5.891, 0.593, 22.305], [9.392, 7.281, 23.831], [7.248, 4.675, 15.776], [0.154, 8.333, 16.628], [4.14, 4.428, 21.825], [0.538, 1.419, 19.548], [7.641, 9.679, 21.82], [8.552, 8.863, 16.131], [4.14, 9.678, 21.823], [1.435, 3.12, 18.423], [2.389, 9.723, 23.78], [2.391, 0.593, 22.306], [0.642, 6.956, 22.017], [9.392, 0.593, 22.305], [5.892, 2.032, 23.831], [5.891, 4.474, 23.782], [5.317, 7.382, 17.446], [9.34, 5.539, 20.202], [7.642, 3.178, 23.406], [4.142, 1.706, 22.017], [5.842, 7.017, 14.713], [4.141, 6.955, 22.02], [7.64, 4.429, 21.823], [2.389, 4.473, 23.783], [8.054, 3.828, 19.893], [9.392, 5.842, 22.307], [7.517, 10.221, 19.408], [9.323, 0.504, 20.15], [7.227, 2.39, 18.746], [4.789, 9.195, 16.751], [4.208, 4.555, 19.551], [9.391, 4.471, 23.779], [2.335, 0.707, 20.13], [9.554, 1.359, 16.2], [5.892, 9.724, 23.779], [0.595, 4.764, 19.508], [6.805, 6.674, 18.571], [4.142, 3.178, 23.407], [0.442, 5.501, 15.096], [10.107, 5.911, 13.198], [2.613, 0.813, 12.421], [4.148, 9.543, 14.824], [6.924, 5.679, 13.968], [3.053, 8.532, 12.503], [4.505, 5.891, 15.955], [2.798, 8.261, 17.035], [5.188, 2.019, 16.09], [6.655, 9.648, 15.583], [0.813, 0.532, 13.465], [9.081, 5.405, 16.408], [1.486, 3.502, 16.3], [7.664, 1.905, 15.89], [6.18, 0.966, 14.736], [7.29, 8.286, 19.485], [3.177, 6.173, 11.553], [2.909, 7.065, 14.764], [9.618, 10.209, 15.062], [0.372, 4.39, 12.08], [1.585, 9.983, 16.613], [7.867, 4.829, 18.175], [7.343, 1.822, 13.282]]}, "structure_after_r2SCAN": {"cell_angstrom": [10.5, 10.5, 29.0], "elements": "O O O O O Si O Si O O O O Si O Si O Si O Si O O O O Si O Si Si Si O Si O O O Si O Si Si O Si Si O O Si O O Si O Si O O O O O O O Si Si O O O O Si O O O O O O Si O O Si O O O O Hf O Hf Hf Hf Hf O O O O O O O Hf O O O O O O Hf O Hf Hf O O O O O O Hf O O O O Hf O Hf O O O Hf O Hf O O O O Hf O O O O O Hf Hf Hf O O Hf Hf O O Hf O Hf Hf Hf O Zr O O Zr O Lu O O O Lu Zr Zr O Zr O O O O O Zr O O", "tags": "11101000101010011001111111101001000111111101001000110011101000000100001011211122222121222121112122121111212211212121222222112212221211111211211211111111111111111111111", "positions_angstrom": [[4.532, 1.463, 10.548], [2.352, 7.881, 9.933], [5.953, 5.745, 11.569], [7.817, 4.798, 7.934], [10.073, 2.092, 13.996], [1.522, 1.25, 6.183], [5.402, 3.393, 7.677], [4.64, 0.647, 6.314], [1.457, 1.415, 15.632], [2.52, 8.545, 5.363], [4.297, 4.64, 9.706], [1.077, 5.396, 6.664], [4.502, 0.329, 9.371], [9.558, 6.74, 7.895], [8.636, 4.002, 6.778], [9.426, 1.066, 9.26], [2.406, 7.522, 11.522], [3.071, 0.876, 6.069], [10.462, 2.067, 8.537], [8.938, 6.666, 14.674], [0.963, 7.241, 12.206], [7.58, 6.777, 9.648], [5.329, 4.476, 14.35], [10.242, 3.797, 10.768], [9.195, 2.552, 11.433], [6.4, 9.793, 11.217], [4.282, 1.072, 12.147], [1.106, 8.886, 6.08], [8.342, 6.412, 12.211], [4.436, 5.568, 5.682], [0.708, 10.421, 5.62], [0.629, 2.953, 9.729], [4.964, 9.688, 5.681], [10.241, 6.297, 6.476], [1.336, 2.779, 5.578], [3.259, 8.608, 14.082], [4.429, 5.141, 11.224], [5.496, 10.448, 12.404], [4.205, 3.503, 13.72], [9.164, 0.844, 10.852], [10.248, 0.138, 11.725], [9.416, 4.929, 9.96], [2.011, 4.146, 6.21], [7.692, 0.212, 10.941], [1.316, 8.785, 7.707], [4.153, 4.334, 8.162], [2.871, 3.504, 14.566], [5.995, 3.208, 6.153], [0.04, 7.7, 5.698], [4.352, 5.691, 7.303], [6.747, 8.298, 11.648], [5.513, 9.665, 9.88], [7.597, 3.036, 6.047], [9.241, 5.176, 5.808], [3.01, 10.239, 9.212], [8.841, 2.684, 13.185], [7.173, 6.827, 11.201], [9.753, 3.099, 7.519], [1.881, 9.37, 14.543], [5.626, 4.54, 5.288], [3.855, 8.33, 7.602], [4.02, 8.399, 5.972], [4.667, 7.1, 5.236], [5.421, 1.825, 5.549], [1.115, 1.322, 7.728], [4.816, 1.99, 13.438], [2.792, 3.655, 7.563], [5.012, 0.698, 7.899], [2.661, 8.774, 8.624], [3.067, 4.83, 5.168], [4.082, 3.893, 12.147], [8.626, 5.834, 8.864], [6.005, 10.164, 18.116], [4.682, 2.644, 19.098], [2.748, 2.017, 23.76], [5.45, 4.726, 17.668], [4.546, 0.716, 19.25], [6.292, 0.634, 20.239], [7.997, 8.414, 23.334], [2.746, 5.828, 22.238], [0.997, 8.415, 23.336], [0.998, 3.164, 23.336], [7.998, 6.941, 21.946], [10.199, 3.085, 19.76], [0.996, 9.666, 21.751], [0.6, 0.572, 17.768], [0.998, 1.693, 21.946], [6.248, 7.269, 23.76], [0.998, 4.416, 21.753], [1.731, 6.843, 16.324], [9.745, 9.708, 23.707], [2.87, 5.183, 16.745], [0.523, 5.714, 17.683], [8.767, 4.262, 13.4], [9.746, 2.017, 23.759], [3.61, 0.091, 17.479], [4.498, 8.414, 23.337], [7.996, 1.691, 21.945], [6.735, 3.166, 17.042], [6.246, 5.828, 22.238], [10.182, 3.374, 16.463], [2.786, 5.431, 19.96], [6.289, 5.448, 20.056], [8.484, 7.136, 17.122], [2.747, 7.267, 23.762], [8.75, 10.255, 17.434], [6.246, 0.578, 22.235], [9.747, 7.267, 23.761], [7.494, 4.645, 15.73], [0.41, 8.365, 16.572], [4.495, 4.414, 21.754], [0.868, 1.424, 19.506], [7.996, 9.665, 21.75], [8.811, 8.853, 16.068], [4.495, 9.664, 21.752], [1.768, 3.13, 18.37], [2.744, 9.709, 23.71], [2.746, 0.579, 22.236], [0.997, 6.942, 21.947], [9.747, 0.579, 22.234], [6.247, 2.018, 23.76], [6.246, 4.46, 23.712], [5.595, 7.378, 17.428], [9.668, 5.534, 20.126], [7.997, 3.163, 23.336], [4.497, 1.692, 21.947], [6.07, 7.031, 14.686], [4.497, 6.94, 21.95], [7.995, 4.415, 21.753], [2.744, 4.459, 23.713], [8.384, 3.829, 19.826], [9.747, 5.828, 22.237], [7.854, 10.225, 19.356], [9.661, 0.498, 20.082], [7.588, 2.365, 18.663], [5.066, 9.175, 16.713], [4.536, 4.52, 19.514], [9.746, 4.457, 23.709], [2.674, 0.721, 20.073], [9.778, 1.343, 16.176], [6.247, 9.709, 23.709], [0.92, 4.771, 19.455], [7.101, 6.682, 18.526], [4.497, 3.163, 23.337], [0.652, 5.497, 15.026], [10.28, 5.931, 13.171], [2.759, 0.837, 12.416], [4.394, 9.547, 14.78], [7.122, 5.668, 13.958], [3.234, 8.584, 12.443], [4.734, 5.91, 15.952], [3.066, 8.225, 16.955], [5.419, 2.0, 16.071], [6.904, 9.65, 15.545], [0.952, 0.514, 13.447], [9.323, 5.387, 16.372], [1.719, 3.506, 16.269], [7.892, 1.9, 15.827], [6.386, 0.955, 14.705], [7.614, 8.291, 19.409], [3.326, 6.214, 11.549], [3.143, 7.074, 14.671], [9.834, 10.206, 14.978], [0.511, 4.44, 11.982], [1.867, 10.002, 16.58], [8.152, 4.829, 18.117], [7.502, 1.832, 13.238]]}, "run_times": ["melt and quench of 2 cells with the learned potential PET-MAD, 64 runs (167 atoms): 2,313 to 8,141 s each on 4 vCPUs (AMD EPYC, Intel Xeon).", "r²SCAN relaxation, 128 runs (167 atoms): 123 to 738 s each on 16 vCPUs (AMD EPYC, Intel Xeon).", "HSE06 single point, 4 runs (167 atoms): 659 to 696 s each on 16 vCPUs (AMD EPYC)."]}